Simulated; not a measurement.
{"film": "amorphous InGaZnO₄", "defect": "one added H", "method": "Plane-wave PAW DFT in VASP 6.6.1, with the potentials In_d, Ga_d_GW, Zn, O and H, at 450 eV, in a periodic amorphous cell of about 72 metal atoms, made self-consistent at the one k-point (¼, ¼, ¼). Each run begins with a rough one in PBEsol, which in a charged cell gives a BRMIX warning, as it starts from neutral atoms. Every run is a single point at a structure that r²SCAN relaxed in our DFT code, in a cell that a learned potential had quenched. A defect's structure is a minimum from a search about one site. It needn't be the lowest there, nor its charge the stable one. The cell has one defect for about 100 O, and a uniform background cancels any charge. Its O are matched to the perfect film's by the least movement, which also names any vacant site, and a distance from the defect is from the nearest of that site and its H. r²SCAN and LAK are meta-GGAs, and HSE06 is a screened hybrid. A hyperfine coupling, as ESR or ENDOR sees it, is between the cell's one unpaired electron and a nucleus, with the atoms at rest, scalar relativity and no spin–orbit coupling. It has an isotropic (Fermi contact) part and a dipolar one, and its principal values include both. The core's polarisation is included for O, and left out for the metals. The nuclear g-factors are 5.586 for ¹H, −0.758 for ¹⁷O, 1.231 for ¹¹⁵In, 1.344 for ⁶⁹Ga and 0.350 for ⁶⁷Zn, from PySCF's table. An atom's spin is that within its own sphere, so the atoms' spins add up to less than one, and H's small sphere holds only about 37% of a neutral H atom's. The spread is the share of the atoms over which the spin lies, by the participation ratio of their spins' sizes. The pattern's standard deviation is that in field of all the ESR lines together, resolved splittings included, from the couplings of all the cell's In, Ga and H, taken as those isotopes, over all directions, at a g of 2 and in a much greater field. It isn't one line's width, and where one nucleus gives most of it, ESR may see separate lines. In, Ga and Zn count as bonded to O within 2.65, 2.35 and 2.5 Å, and to H within 2.45, 2.2 and 2.25, and H to O within 1.3.", "film's_making": "The film is modelled by 8 cubic, periodic and stoichiometric cells of 168 atoms, with no surface and no hydrogen of their own. A learned potential cooled each from a melt, at 10 K/ps from 1,900 to 700 K, at no pressure. r²SCAN relaxed the cells to zero pressure, though a cube keeps a shear stress of about 1 GPa, and aged them: it put a vacancy (neutral, and +2) or a proton at each O, or a hydride beside each metal atom, relaxed, undid that and relaxed again, and kept any form that was over 0.04 eV lower with no O–O or metal–metal bond. A wider search can still find lower ones. A sputtered or ALD film isn't made so, and its structure may differ.", "known_errors": "Such a form is almost never the stable one, and many sites have none. Of about 2,100, 99% lay over the mean of the two neighbouring charges in HSE06, and a neutral H atom by 1.7 to 3.2 eV. In eight small radicals in r²SCAN, each element's largest principal values were on average within 3% of those of PySCF with all electrons. In another, whose spin lies in a p orbital of O, r²SCAN's isotropic part there was 50% too large, and HSE06's 4%. At a Zn with spin in its d shell, the core's term that is left out can exceed the isotropic coupling. In six defects' cells in r²SCAN, four k-points moved the largest isotropic coupling by at most 3%, though in three the gap closed, so a larger cell, which wasn't tried, might not hold the electron so. LAK's and HSE06's values are at r²SCAN's structure, and would differ at their own. No second code has repeated a film.", "lab_check": "Against the largest principal values at ten nuclei, of interstitial Zn in ZnSe, H in CaF₂, muonium in MgO and the radicals ZnH, GaO and InO, HSE06's median miss was 5%, with eight within 30%, which passes our bars of 15% and three quarters. r²SCAN's was 5%, and LAK's 6%. But the only Ga and In among them, in GaO and InO, were 46 and 68% too small in HSE06, 30 and 44% in r²SCAN, and 10 and 12% in LAK. We found no measured coupling of a vacancy, or in a film.", "series": "Hyperfine couplings: added H atoms in amorphous InGaZnO₄", "cell": {"name": "cell 4, site 106", "atoms_with_no_defect": "In24 Ga24 Zn24 O96", "side_Å": 12.96, "film's_density_g/cm³": 5.84}, "charge": "0", "hydrogen_is": "H on metal", "atoms_within_4_Å_of_the_defect_or_described_below,_by_their_numbers_in_this_cell,_xyz_in_Å": "H 168: 0.00 0.00 0.00; Zn 63: 1.10 -1.29 -0.99; O 94: 0.52 0.45 -1.94; O 129: -0.79 -2.20 -0.74; Ga 34: 1.81 0.45 1.61; Zn 71: -2.21 -1.23 0.42; O 90: -2.00 0.20 1.60; O 106: 2.16 -1.19 0.91; O 165: 1.85 1.85 0.45; Ga 38: 1.50 1.88 -1.34; O 113: 0.45 0.78 2.83; Ga 36: -0.97 -0.47 2.96; Zn 61: -2.25 2.07 1.15; O 81: -0.48 -2.21 2.52; O 133: -0.70 3.21 0.90; Zn 60: 1.29 -2.64 2.00; O 74: -3.28 -1.02 -1.25; O 111: 2.56 -1.88 -2.09; Zn 57: -3.18 0.84 -1.97; O 103: 1.19 -3.80 0.36; In 19: -0.18 0.71 -3.99", "about_this_form": ["This form is a minimum in r²SCAN, but not in HSE06. Relaxing it in HSE06 in our DFT code led to another structure, with a move of 1.5 Å and a formation energy about 2.2 eV lower, whose highest electron lies in the conduction band. All values here, HSE06's included, are at r²SCAN's structure."], "electrons": "one fewer than O²⁻, OH⁻, H⁻ and H₂ need, as with a neutral H atom or a hole on O", "energy_over_the_mean_of_the_two_neighbouring_charges'_forms_(at_−1,_the_one_that_was_searched_as_H⁻_on_metal)_in_HSE06_in_dft,_which_is_positive_if_this_form_is_never_the_stable_one_eV": 2.28, "spin's_spread": {"r²SCAN": 0.025, "LAK": 0.025, "HSE06": 0.022}, "atom_with_the_most_spin_in_its_sphere": {"r²SCAN": "H 168", "LAK": "H 168", "HSE06": "H 168"}, "nuclei,_which_are_any_H_and_the_atoms_with_the_most_spin_or_contact_density": [{"nucleus": "¹H of atom 168", "neighbours_(and_how_many_O_each_metal_has)": "Zn at 1.97 Å (4 O); nearest O at 2.06 and 2.45 Å", "spin_in_s,_p_and_d": {"r²SCAN": "0.292 0.001 0.000", "LAK": "0.295 0.001 0.000", "HSE06": "0.301 0.001 0.000"}, "isotropic_coupling_MHz": {"r²SCAN": 1124, "LAK": 1128, "HSE06": 1142}, "principal_values_MHz": {"r²SCAN": [1118, 1125, 1128], "LAK": [1122, 1129, 1133], "HSE06": [1136, 1143, 1146]}}, {"nucleus": "¹⁷O of atom 94", "neighbours_(and_how_many_O_each_metal_has)": "Ga at 1.83 Å (4 O), Zn at 2.07 Å (4 O), In at 2.18 Å (5 O); H at 2.06 Å", "from_the_defect_Å": 2.06, "in_the_perfect_film": "Ga at 1.83 Å (4 O), Zn at 2.02 Å (4 O), In at 2.18 Å (5 O)", "moved_from_there_Å": 0.06, "spin_in_s,_p_and_d": {"r²SCAN": "0.011 0.122 0.000", "LAK": "0.012 0.138 0.000", "HSE06": "0.011 0.117 0.000"}, "isotropic_coupling_MHz": {"r²SCAN": -95, "LAK": -101, "HSE06": -91}, "principal_values_MHz": {"r²SCAN": [-70, -71, -143], "LAK": [-76, -76, -151], "HSE06": [-67, -68, -137]}}, {"nucleus": "¹⁷O of atom 90", "neighbours_(and_how_many_O_each_metal_has)": "Ga at 1.84 Å (4 O), Zn at 1.87 Å (4 O), Zn at 1.94 Å (5 O)", "from_the_defect_Å": 2.57, "in_the_perfect_film": "Ga at 1.83 Å (4 O), Zn at 1.86 Å (4 O), Zn at 1.93 Å (4 O)", "moved_from_there_Å": 0.06, "spin_in_s,_p_and_d": {"r²SCAN": "0.002 0.048 0.000", "LAK": "0.002 0.051 0.000", "HSE06": "0.002 0.042 0.000"}, "isotropic_coupling_MHz": {"r²SCAN": -16.5, "HSE06": -14.7}, "principal_values_MHz": {"r²SCAN": [-6.9, -7.0, -35.7], "LAK": [-10.1, -10.3, -39.0], "HSE06": [-6.0, -6.2, -32.0]}}, {"nucleus": "⁶⁷Zn of atom 63", "neighbours": "O at 1.92, 2.07, 2.12 and 2.18 Å; H at 1.97 Å; nearest metal Ga at 3.19 Å", "from_the_defect_Å": 1.97, "in_the_perfect_film": "O at 1.91, 2.02, 2.08 and 2.17 Å; nearest metal Ga at 3.17 Å", "moved_from_there_Å": 0.06, "spin_in_s,_p_and_d": {"r²SCAN": "-0.002 0.000 0.021", "LAK": "-0.002 0.000 0.020", "HSE06": "-0.002 0.002 0.018"}, "isotropic_coupling_MHz": {"r²SCAN": -11.5, "LAK": -9.6, "HSE06": -8.4}, "principal_values_MHz": {"r²SCAN": [-4.8, -13.8, -15.9], "LAK": [-2.8, -12.1, -14.1], "HSE06": [-1.9, -10.8, -12.6]}}, {"nucleus": "¹¹⁵In of atom 19", "neighbours": "O at 2.10, 2.10, 2.12, 2.15 and 2.18 Å; nearest metal In at 3.19 Å", "from_the_defect_Å": 4.06, "in_the_perfect_film": "O at 2.10, 2.10, 2.13, 2.15 and 2.18 Å; nearest metal In at 3.20 Å", "moved_from_there_Å": 0.03, "spin_in_s,_p_and_d": {"r²SCAN": "0.002 0.004 0.003", "LAK": "0.001 0.004 0.003", "HSE06": "0.002 0.004 0.003"}, "isotropic_coupling_MHz": {"r²SCAN": 46.7, "LAK": 38.4, "HSE06": 38.5}, "principal_values_MHz": {"r²SCAN": [40.2, 40.6, 59.3], "LAK": [31.5, 31.9, 51.8], "HSE06": [32.1, 32.5, 50.9]}}, {"nucleus": "⁶⁷Zn of atom 71", "neighbours": "O at 1.87, 1.99, 1.99 and 2.07 Å; nearest metal Ga at 2.93 Å", "from_the_defect_Å": 2.57, "in_the_perfect_film": "O at 1.86, 1.98, 1.98 and 2.08 Å; nearest metal Ga at 2.94 Å", "moved_from_there_Å": 0.02, "spin_in_s,_p_and_d": {"r²SCAN": "-0.003 -0.002 0.002", "LAK": "-0.003 -0.003 0.002", "HSE06": "-0.002 -0.002 0.002"}, "isotropic_coupling_MHz": {"r²SCAN": -10.8, "LAK": -10.5, "HSE06": -9.9}, "principal_values_MHz": {"r²SCAN": [-10.4, -10.7, -11.3], "LAK": [-10.1, -10.5, -11.0], "HSE06": [-9.5, -9.8, -10.3]}}, {"nucleus": "⁶⁹Ga of atom 34", "neighbours": "O at 1.81, 1.81, 1.86 and 1.88 Å; nearest metal Ga at 2.85 Å", "from_the_defect_Å": 2.46, "in_the_perfect_film": "O at 1.81, 1.81, 1.86 and 1.87 Å; nearest metal Ga at 2.85 Å", "moved_from_there_Å": 0.02, "spin_in_s,_p_and_d": {"r²SCAN": "-0.003 -0.003 0.003", "LAK": "-0.003 -0.003 0.003", "HSE06": "-0.003 -0.002 0.004"}, "isotropic_coupling_MHz": {"r²SCAN": -49.9, "LAK": -53.9, "HSE06": -48.7}, "principal_values_MHz": {"r²SCAN": [-46.6, -51.3, -51.8], "LAK": [-50.7, -55.4, -55.7], "HSE06": [-44.9, -50.3, -50.8]}}], "ESR_pattern's_standard_deviation_mT": {"whole": {"r²SCAN": 20.8, "LAK": 20.8, "HSE06": 20.9}, "without_the_nucleus_that_adds_most": {"r²SCAN": 5.6, "LAK": 5.0, "HSE06": 4.7}}, "run_times": ["r²SCAN single point with spin, and hyperfine couplings, in VASP (169 atoms): 2,449 s on 16 vCPUs (AMD EPYC).", "LAK single point with spin, and hyperfine couplings, in VASP (169 atoms): 2,745 s on 16 vCPUs (AMD EPYC).", "HSE06 single point with spin, and hyperfine couplings, in VASP (169 atoms): 5,486 s on 32 vCPUs (Intel Xeon)."]}